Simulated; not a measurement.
{"formula": "La3AuTe2", "space_group": "C2/m", "property": "Bader charges", "method": {"name": "r²SCAN+rVV10, with Bader's analysis of the density", "program": "our DFT code", "known_error": "In our tests on over 100 crystals, our DFT code's and VASP's mean charges of an element differed by 0.01 e in the median, and by about 0.3 e at most, in perchlorates, where our DFT code's match a calculation with all the electrons."}, "notes": ["Sites are numbered by element in the order of the structure's list, and are given only where an element's atoms differ by 0.05 e or more.", "A Bader charge is not an oxidation state: in a salt it's usually smaller, and in an alloy it also counts how the atoms share the space.", "Our own script averages the atoms' charges, and gives any maximum of the density on a bond between two like atoms of a non-metal or metalloid to those atoms.", "Electrons between the atoms, as in an electride, count as an atom's unless the density has a maximum there.", "The values leave out spin–orbit coupling."], "values": {"mean_charges_e": {"La": 1.54, "Au": -1.83, "Te": -1.4}, "charges_of_unlike_sites_e": {"Te1": -1.45, "Te2": -1.39, "Te3": -1.38}, "mean_basin_volumes_Å3": {"La": 24.3, "Au": 38.6, "Te": 42.0}}, "structure": {"cell": {"a": 7.737, "b": 13.385, "c": 7.985, "beta": 108.92}, "sites": [["La", "4i", 0.2686, 0, 0.7672], ["La", "8j", 0.2467, 0.3274, 0.7619], ["Au", "4g", 0, 0.3312, 0], ["Te", "2a", 0, 0, 0], ["Te", "2d", 0, 0.5, 0.5], ["Te", "4h", 0, 0.1589, 0.5]], "relaxed_in": "r²SCAN+rVV10", "starting_structure": "a calculated one from the Alexandria database"}, "ground_state": {"method": "r²SCAN+rVV10", "program": "our DFT code", "energy_above_hull_meV_per_atom": 43, "magnetic_order": "none"}, "run_times": {"this_property": ["Our DFT code, r²SCAN+rVV10 single point with Bader charges (12 atoms, 240 k-points): 24 s on 16 vCPUs (AMD EPYC)."]}}